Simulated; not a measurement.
{"formula": "Pd6Pt5In", "space_group": "Cmmm", "property": "electric field gradients and quadrupole couplings", "method": {"name": "r²SCAN", "program": "dft", "known_error": "In our tests on 74 crystals, 83 quadrupole couplings of various elements lay typically 10% from the measured ones, and within 25% four times in five, though small ones can be far off."}, "notes": ["Spin–orbit coupling is left out, which can move the gradients at and beside Pt and In. In our tests it moved some heavy elements' by next to nothing, and Bi's in Bi₂Se₃ by over half."], "caution": "Some of these results are doubtful; see the notes after them.", "values": {"sites": null}, "structure": {"cell": {"a": 3.966, "b": 11.846, "c": 7.849}, "sites": [["Pd", "4k", 0, 0, 0.2507], ["Pd", "8n", 0, 0.3322, 0.2489], ["Pt", "2b", 0.5, 0, 0], ["Pt", "4i", 0, 0.1644, 0], ["Pt", "4j", 0, 0.1677, 0.5], ["In", "2c", 0.5, 0, 0.5]], "relaxed_in": "r²SCAN", "starting_structure": "a calculated one from the Alexandria database"}, "ground_state": {"method": "r²SCAN", "program": "dft", "energy_above_hull_meV_per_atom": 14, "magnetic_order": "none"}, "notes_on_the_results": {"notes": ["The gradients are for atoms at rest. Vzz is the tensor's principal value of largest size, in 10²¹ V/m², and η its asymmetry. A site's number counts its element's sites in the structure's order. None is given as a value, since a gradient at Pt didn't settle.", "At Pt1, Vzz = −4.94 along c and η = 0.41. A coarser mesh of k-points changes it by 7%.", "The gradient at Pt2 didn't settle, since its Vzz of about −0.28 changes by 0.12 on a coarser mesh of k-points.", "The gradient at Pt3 didn't settle, since its Vzz of about +0.69 changes by 0.19 on a coarser mesh of k-points.", "By Löwdin's projections, Pt1's d orbitals hold 9.00 electrons, and dxy + dx²−y² − (dxz + dyz)/2 − dz² is −0.15, with z along the axis of Vzz. These counts move charge from anions to cations, so they compare only between sites with like neighbours, and to about 0.03 electron. A positive imbalance makes Vzz more positive, but uneven p orbitals, which aren't counted, often outweigh it.", "Vzz at other sites: Pd1 +3.38, Pd2 +2.05, In +1.76.", "At another element's site that isn't called unsure, a coarser mesh of k-points may change the gradient by up to a quarter, or by 0.04 × 10²¹ V/m² where it is small."]}, "run_times": {"this_property": ["r²SCAN single point with electric field gradients, 2 runs (12 atoms, 800 eV cutoff): 41 s (540 k-points) and 52 s (1,024 k-points) on 16 vCPUs.", "r²SCAN single point (12 atoms, 540 k-points): 24 s on 16 vCPUs (Intel Xeon).", "Together these used 31 vCPU-minutes."]}}